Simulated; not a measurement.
{"material": "amorphous Hf₀.₆Ga₀.₄O₁.₃₁N₀.₃₃ on SiGe₃", "family": "amorphous insulators on silicon, germanium and other cubic channels", "design": {"channel": "SiGe3", "host": "Hf", "guest": "Ga", "share": 0.4, "nitrogen": 0.2}, "what": "one cell of amorphous Hf₀.₆Ga₀.₄O₁.₃₁N₀.₃₃", "formula": "Ga17Hf25N13O56", "method": "Quenched from the melt with the learned potential PET-MAD, which also gave the vibrations, and relaxed with its cell in r²SCAN (our DFT code). The gap with vibrations is from one snapshot, so its difference from the gap at rest is noisy. A gap is at Γ. It passes over one filled level for every 20 anions, and up to as many empty ones that are spread over fewer than ten atoms. The optical permittivity is from r²SCAN in VASP.", "check_against_measurements": {"summary": "This method failed its check, against internal photoemission from one group on 12 channels and photoemission from seven groups on silicon. Between channels, a change in the insulator's conduction edge over the channel's valence edge was 0.68 eV off (root mean square), where 0.5 was allowed and predicting no change gives 0.70. A change of insulator was 0.69 eV off for electrons, against 0.64, and 0.87 for holes, against 0.92. Without silica, both were about twice as far off as predicting no change. Against internal photoemission, the conduction edges of insulators other than silica lay 0.5 eV too low on silicon, on average, and 0.5 eV too high on germanium. Barriers for holes were 0.7 eV too high on average, and Al₂O₃'s and HfO₂'s on silicon 0.9 to 2.3 eV too high. Nine of the alloy channels weren't compared, SiGe among them. The channel's gap, which the barrier for electrons subtracts, is unchecked, as are the density, the permittivity and the bonds.", "properties": {}}, "caveats": ["By our own rule, a cell is partly crystallised if its cations' strongest Bragg peak is over half a perfect crystal's. Glassy ones have 0.15 to 0.4 of it, and some lie between.", "The hybrid's gaps of these glasses can miss those of real films by about 2 eV either way. Silica's is 9.9 eV against a measured 8.9 (Afanas'ev and Stesmans, 2000)."], "quench_ps": 15.0, "partly_crystallised": false, "density_g_cm3": 7.905, "optical_permittivity_zz": 4.395, "gap_ev": {"r2scan": 3.544, "hse06": 4.475, "dielectric_dependent_pbe0": 5.017, "dielectric_dependent_pbe0_with_vibrations": 4.763}, "cations": {"Ga": {"anions_around": 4.235, "median_bond_angstrom": 1.909}, "Hf": {"anions_around": 6.32, "median_bond_angstrom": 2.128}}, "largest_force_left_ev_angstrom": 0.052, "structure_from_learned_potential": {"lattice_angstrom": [[11.264, 0.0, 0.0], [0.0, 11.264, 0.0], [0.0, 0.0, 11.264]], "sites_fractional": [["Ga", 0.5002, 0.9142, 0.5866], ["N", 0.5232, 0.7444, 0.5953], ["N", 0.6924, 0.5642, 0.4268], ["Hf", 0.0477, 0.2853, 0.9838], ["Hf", 0.7526, 0.915, 0.318], ["Hf", 0.9812, 0.4882, 0.6231], ["Hf", 0.4179, 0.5981, 0.6832], ["N", 0.6022, 0.5136, 0.6741], ["O", 0.2491, 0.507, 0.1315], ["O", 0.6733, 0.01, 0.8997], ["Hf", 0.5987, 0.6322, 0.9875], ["N", 0.0377, 0.6355, 0.2229], ["Hf", 0.6641, 0.7087, 0.7125], ["O", 0.6582, 0.2533, 0.7885], ["Hf", 0.2779, 0.0072, 0.7699], ["O", 0.1367, 0.4017, 0.3696], ["O", 0.5674, 0.7952, 0.0353], ["O", 0.2265, 0.0028, 0.9489], ["O", 0.4407, 0.3722, 0.8472], ["O", 0.9416, 0.8082, 0.8411], ["Hf", 0.3317, 0.421, 0.9716], ["O", 0.1202, 0.1733, 0.3908], ["O", 0.9169, 0.473, 0.4404], ["O", 0.4387, 0.9846, 0.4311], ["O", 0.4243, 0.2891, 0.0745], ["O", 0.868, 0.2353, 0.3271], ["Hf", 0.8993, 0.6356, 0.8376], ["O", 0.2397, 0.6308, 0.3458], ["Ga", 0.5896, 0.4046, 0.8037], ["O", 0.9777, 0.9032, 0.593], ["Hf", 0.3681, 0.613, 0.2101], ["N", 0.3075, 0.8041, 0.1952], ["O", 0.389, 0.9081, 0.6993], ["Hf", 0.8396, 0.271, 0.7776], ["Hf", 0.7931, 0.9996, 0.577], ["Hf", 0.8038, 0.4302, 0.0588], ["Hf", 0.4142, 0.941, 0.2495], ["Ga", 0.0841, 0.5582, 0.3672], ["Ga", 0.5819, 0.1005, 0.7865], ["O", 0.0502, 0.1616, 0.1203], ["N", 0.5919, 0.0541, 0.6241], ["O", 0.8642, 0.7619, 0.3165], ["N", 0.9463, 0.0077, 0.9502], ["Ga", 0.0837, 0.2055, 0.664], ["O", 0.8936, 0.984, 0.4051], ["O", 0.8566, 0.2861, 0.9575], ["Hf", 0.1062, 0.7765, 0.6116], ["Ga", 0.66, 0.5081, 0.2688], ["O", 0.0618, 0.6243, 0.7338], ["O", 0.7209, 0.8168, 0.4735], ["O", 0.7387, 0.6953, 0.8778], ["Ga", 0.5867, 0.6973, 0.4501], ["Ga", 0.3084, 0.7389, 0.4534], ["O", 0.3143, 0.5546, 0.8242], ["Ga", 0.5216, 0.3266, 0.1952], ["O", 0.5567, 0.1883, 0.2874], ["N", 0.1074, 0.3581, 0.6001], ["Ga", 0.1552, 0.1274, 0.2412], ["N", 0.0304, 0.6417, 0.5094], ["O", 0.9192, 0.5884, 0.0066], ["O", 0.5225, 0.6678, 0.8219], ["O", 0.1633, 0.8647, 0.7687], ["Hf", 0.1405, 0.8002, 0.2576], ["Hf", 0.5311, 0.1435, 0.4649], ["O", 0.8277, 0.0944, 0.7271], ["O", 0.0782, 0.9795, 0.2704], ["O", 0.8333, 0.3554, 0.6068], ["Hf", 0.3504, 0.1278, 0.0182], ["O", 0.0197, 0.2286, 0.8108], ["Hf", 0.0844, 0.8725, 0.9328], ["Ga", 0.8315, 0.9581, 0.8364], ["N", 0.6929, 0.3552, 0.1856], ["O", 0.2782, 0.6937, 0.6086], ["O", 0.4247, 0.1033, 0.8518], ["O", 0.6774, 0.4653, 0.9335], ["O", 0.3704, 0.2624, 0.456], ["Hf", 0.0603, 0.0073, 0.4611], ["O", 0.1338, 0.4561, 0.9412], ["Ga", 0.2411, 0.3625, 0.4979], ["Ga", 0.4655, 0.4026, 0.4389], ["O", 0.1891, 0.0871, 0.639], ["Ga", 0.1667, 0.5978, 0.855], ["N", 0.1751, 0.8511, 0.4468], ["Ga", 0.0875, 0.5373, 0.0939], ["O", 0.5989, 0.3176, 0.4936], ["O", 0.764, 0.0683, 0.1761], ["O", 0.6923, 0.0604, 0.423], ["O", 0.8273, 0.6385, 0.6479], ["Hf", 0.8523, 0.6637, 0.4635], ["O", 0.5892, 0.9002, 0.2495], ["O", 0.1342, 0.7007, 0.9722], ["Hf", 0.6375, 0.9464, 0.0642], ["O", 0.3026, 0.0865, 0.1973], ["O", 0.9844, 0.4002, 0.1101], ["O", 0.4804, 0.0227, 0.0917], ["N", 0.4846, 0.47, 0.2863], ["Hf", 0.9367, 0.0117, 0.1215], ["O", 0.7503, 0.8756, 0.7064], ["N", 0.7256, 0.5982, 0.1411], ["Ga", 0.694, 0.4394, 0.5552], ["O", 0.451, 0.7224, 0.361], ["O", 0.9667, 0.1512, 0.5521], ["Ga", 0.7262, 0.2061, 0.2611], ["O", 0.3645, 0.4771, 0.5463], ["O", 0.2295, 0.2577, 0.9745], ["O", 0.0235, 0.8446, 0.1107], ["Hf", 0.8789, 0.7043, 0.1457], ["O", 0.798, 0.8684, 0.1303], ["O", 0.9084, 0.4566, 0.7903], ["Hf", 0.9827, 0.2966, 0.4316], ["O", 0.4508, 0.5543, 0.052]]}, "structure_after_r2scan": {"lattice_angstrom": [[11.325, -0.046, -0.237], [-0.046, 10.973, 0.137], [-0.237, 0.137, 11.376]], "sites_fractional": [["Ga", 0.4944, 0.9112, 0.5818], ["N", 0.5161, 0.739, 0.5897], ["N", 0.6904, 0.5637, 0.4317], ["Hf", 0.0515, 0.2972, 0.979], ["Hf", 0.7564, 0.9112, 0.312], ["Hf", 0.9799, 0.4771, 0.6303], ["Hf", 0.4138, 0.5765, 0.6993], ["N", 0.6048, 0.5102, 0.6795], ["O", 0.2514, 0.5119, 0.13], ["O", 0.6701, 0.0039, 0.8918], ["Hf", 0.6018, 0.6313, 0.9884], ["N", 0.04, 0.6417, 0.2265], ["Hf", 0.6591, 0.7018, 0.7114], ["O", 0.6522, 0.2457, 0.7966], ["Hf", 0.2719, 0.9963, 0.7671], ["O", 0.1367, 0.4046, 0.3707], ["O", 0.5753, 0.7962, 0.0338], ["O", 0.2205, 0.0096, 0.9435], ["O", 0.431, 0.4108, 0.8234], ["O", 0.9391, 0.8109, 0.8471], ["Hf", 0.3284, 0.4382, 0.9706], ["O", 0.1339, 0.1754, 0.3949], ["O", 0.9068, 0.46, 0.45], ["O", 0.4399, 0.9814, 0.4234], ["O", 0.436, 0.2985, 0.055], ["O", 0.892, 0.2271, 0.2979], ["Hf", 0.8973, 0.6323, 0.8392], ["O", 0.245, 0.6346, 0.3461], ["Ga", 0.5906, 0.4004, 0.8103], ["O", 0.979, 0.8946, 0.5874], ["Hf", 0.3724, 0.6199, 0.2099], ["N", 0.3102, 0.8147, 0.1915], ["O", 0.3717, 0.9087, 0.6763], ["Hf", 0.8346, 0.2652, 0.7888], ["Hf", 0.8056, 0.995, 0.5709], ["Hf", 0.8061, 0.422, 0.0715], ["Hf", 0.4219, 0.9534, 0.2435], ["Ga", 0.0917, 0.5658, 0.3715], ["Ga", 0.5737, 0.0934, 0.7777], ["O", 0.0641, 0.1676, 0.1145], ["N", 0.5861, 0.0515, 0.6188], ["O", 0.8503, 0.7476, 0.3156], ["N", 0.9361, 0.0144, 0.9546], ["Ga", 0.0687, 0.1971, 0.6649], ["O", 0.9012, 0.9773, 0.3933], ["O", 0.8593, 0.2819, 0.9665], ["Hf", 0.1135, 0.7687, 0.6128], ["Ga", 0.6603, 0.5059, 0.274], ["O", 0.0554, 0.6248, 0.736], ["O", 0.7231, 0.8229, 0.4732], ["O", 0.7376, 0.689, 0.8753], ["Ga", 0.5882, 0.6985, 0.4517], ["Ga", 0.3188, 0.7332, 0.4642], ["O", 0.3084, 0.5825, 0.8411], ["Ga", 0.5225, 0.3216, 0.192], ["O", 0.5441, 0.176, 0.2819], ["N", 0.1076, 0.3507, 0.5995], ["Ga", 0.1656, 0.1373, 0.2431], ["N", 0.0302, 0.6318, 0.5121], ["O", 0.9111, 0.5889, 0.0107], ["O", 0.5225, 0.6674, 0.8211], ["O", 0.1644, 0.8449, 0.7824], ["Hf", 0.1497, 0.8065, 0.2589], ["Hf", 0.5296, 0.1451, 0.4608], ["O", 0.8328, 0.0921, 0.7212], ["O", 0.0893, 0.987, 0.2747], ["O", 0.8245, 0.3543, 0.6262], ["Hf", 0.3488, 0.1335, 0.0078], ["O", 0.0166, 0.2265, 0.811], ["Hf", 0.0775, 0.8827, 0.9424], ["Ga", 0.8269, 0.9549, 0.8348], ["N", 0.6937, 0.3488, 0.2007], ["O", 0.2764, 0.6766, 0.6138], ["O", 0.4183, 0.1002, 0.8419], ["O", 0.6745, 0.4543, 0.9449], ["O", 0.3701, 0.2555, 0.4537], ["Hf", 0.0676, 0.0048, 0.4582], ["O", 0.1337, 0.4689, 0.9409], ["Ga", 0.2405, 0.3509, 0.5009], ["Ga", 0.4605, 0.404, 0.4342], ["O", 0.1717, 0.0741, 0.6394], ["Ga", 0.1622, 0.6243, 0.8602], ["N", 0.1807, 0.847, 0.4514], ["Ga", 0.089, 0.5486, 0.0956], ["O", 0.5971, 0.3186, 0.4906], ["O", 0.7587, 0.0707, 0.1733], ["O", 0.705, 0.0786, 0.4186], ["O", 0.8256, 0.6335, 0.6508], ["Hf", 0.8513, 0.6605, 0.4706], ["O", 0.5912, 0.9004, 0.2448], ["O", 0.1225, 0.7041, 0.9883], ["Hf", 0.6388, 0.9549, 0.0604], ["O", 0.3076, 0.1006, 0.1879], ["O", 0.9919, 0.4038, 0.1112], ["O", 0.4814, 0.0276, 0.0808], ["N", 0.4844, 0.4674, 0.282], ["Hf", 0.9354, 0.0273, 0.124], ["O", 0.7525, 0.8721, 0.7016], ["N", 0.7283, 0.5926, 0.1443], ["Ga", 0.691, 0.4386, 0.5619], ["O", 0.4523, 0.7172, 0.3609], ["O", 0.9602, 0.147, 0.5402], ["Ga", 0.73, 0.1961, 0.2789], ["O", 0.3654, 0.4689, 0.5456], ["O", 0.2323, 0.2697, 0.9647], ["O", 0.0258, 0.8584, 0.1154], ["Hf", 0.8789, 0.7057, 0.1467], ["O", 0.8006, 0.8716, 0.1306], ["O", 0.9152, 0.4499, 0.8017], ["Hf", 0.9887, 0.2968, 0.4191], ["O", 0.4516, 0.5638, 0.0555]]}, "run_times": ["r²SCAN and HSE06 on the channel's crystal in our DFT code (8 atoms): 227 s on 16 vCPUs (AMD EPYC).", "melt, quench and vibrations of the glass with PET-MAD, 6 runs (111 atoms): 2,566 to 2,817 s each on 4 vCPUs (AMD EPYC).", "r²SCAN relaxation of the glass in our DFT code, 6 runs (111 atoms): 269 to 563 s each on 16 vCPUs (Intel Xeon).", "levels of the glass in our DFT code, once with HSE06 and twice with dielectric-dependent PBE0, 6 runs (111 atoms): 562 to 1,971 s each on 16 vCPUs (AMD EPYC, Intel Xeon).", "melt and quench of the insulator on the channel with PET-MAD, 10 runs (234 atoms): 427 to 1,447 s each on 16 vCPUs (AMD EPYC, Intel Xeon).", "r²SCAN relaxation of the stack in our DFT code, 10 runs (234 atoms): 236 to 748 s each on 16 vCPUs (AMD EPYC, Intel Xeon)."]}